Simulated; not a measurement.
{"formula": "Ce2VWN6", "space_group": "P2_1/c", "property": "band gap", "method": {"name": "HSE06, without phonons or spin–orbit coupling", "program": "dft", "known_error": "In our tests HSE06 closed several narrow gaps, of up to 0.3 eV, and an optical one of 0.75 eV. A zero can also be false where the real crystal has a lower symmetry."}, "notes": ["The calculation keeps the crystal's symmetry, so it could miss a gap that needs orbitals or charges to order, or atoms to pair.", "The remaining notes are on the crystal's structure and ground state.", "r²SCAN leaves the 4f electron of trivalent Ce at the Fermi level, which can make an insulator a metal. A partly filled 4f shell has several states in r²SCAN, and a calculation can end in one that is up to 0.1 eV per atom above the lowest."], "structure": {"cell": {"a": 5.451, "b": 5.52, "c": 9.468, "beta": 125.14}, "sites": [["Ce", "4e", 0.2526, 0.0445, 0.7494], ["V", "2a", 0, 0, 0], ["W", "2d", 0.5, 0, 0.5], ["N", "4e", 0.1727, 0.0166, 0.2473], ["N", "4e", 0.2375, 0.7029, 0.0385], ["N", "4e", 0.3354, 0.199, 0.0391]], "relaxed_in": "r²SCAN", "starting_structure": "a calculated one from the Alexandria database"}, "values": {"band_gap_eV": 0.0, "band_gap_with_spin_orbit_eV": null}, "ground_state": {"method": "r²SCAN", "program": "dft", "energy_above_hull_meV_per_atom": 26, "band_gap_eV": 0.0, "band_gap_with_spin_orbit_eV": 0.0, "magnetic_order": "none"}, "notes_on_the_results": {"notes": ["HSE06 with spin–orbit coupling gave no result."]}, "run_times": {"this_property": ["HSE06 single point with band energies (20 atoms, 64 k-points, bands at 2 k-points): 4.0 min on 16 vCPUs (Intel Xeon).", "HSE06 single point (20 atoms, 64 k-points): 3.1 min on 16 vCPUs (Intel Xeon).", "r²SCAN+SOC single point with band energies (20 atoms, 120 k-points, with a search for the band edges over many further k-points): 48 s on 16 vCPUs (Intel Xeon).", "HSE06+SOC single point, unfinished (20 atoms, 64 k-points): 5.0 h on 16 vCPUs (Intel Xeon).", "Together these used 82 vCPU-hours."]}}